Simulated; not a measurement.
{"formula": "Ru2SeS3", "space_group": "P2_1", "property": "Seebeck coefficient against doping and temperature", "of": {"carriers": "holes"}, "method": {"name": "Boltzmann equation at a constant relaxation time, on HSE06's bands with spin–orbit coupling, as our own script fitted them to its levels and r²SCAN's", "program": "The DFT code and BoltzTraP2 26.3.1", "known_error": "In our tests on 16 doped crystals with gaps under 1 eV in r²SCAN, it missed 66 measured coefficients by 20 μV/K in the median, and nine in ten by under 70."}, "notes": ["BoltzTraP2 interpolated the bands from 584 k-points that symmetry leaves distinct, and misses further points near the edges by about 1 meV.", "Each mass is that of one parabolic band with as many holes and the same conductivity or Seebeck coefficient.", "The values without an axis are for grains of all orientations side by side. In so low a symmetry the axes are the conductivity's principal ones, which are found anew at each doping and temperature.", "While one sign of carrier conducts, the coefficient depends on how the relaxation time changes with energy, and not on its length. The second set of values has scattering in proportion to the density of states, which in doped crystals missed measurements by more, nearly always falling short, and sometimes had the wrong sign.", "Doping only moves the Fermi level in the static crystal's bands, which is crude at 10²¹ per cm³. Phonon drag and polarons are left out, and whether the crystal can be so doped or so heated isn't calculated."], "caution": "Some of these results are doubtful; see the notes after them.", "values": {"net_doping_per_cm3": [1e+18, 1e+19, 1e+20, 1e+21], "seebeck_coefficient_microvolt_per_K": {"300 K": [716, 519, 331, 164], "600 K": [821, 622, 425, 232], "900 K": [859, 667, 469, 273]}, "seebeck_coefficient_with_scattering_by_density_of_states_microvolt_per_K": {"300 K": [517, 321, 144, 61], "600 K": [694, 496, 302, 139], "900 K": [461, 578, 384, 201]}, "seebeck_coefficient_by_axis_microvolt_per_K": {"best conducting": {"300 K": [716, 519, 331, 164], "600 K": [820, 622, 424, 231], "900 K": [858, 664, 466, 270]}, "second": {"300 K": [723, 526, 336, 168], "600 K": [824, 625, 428, 234], "900 K": [859, 667, 469, 272]}, "third": {"300 K": [707, 510, 323, 159], "600 K": [818, 620, 422, 232], "900 K": [860, 672, 474, 278]}}, "conductivity_over_relaxation_time_1e18_per_ohm_m_s": {"300 K": [0.017, 0.17, 1.6, 14], "600 K": [0.012, 0.12, 1.2, 11], "900 K": [0.0093, 0.092, 0.92, 8.8]}, "conductivity_over_relaxation_time_by_axis_1e18_per_ohm_m_s": {"best conducting": {"300 K": [0.021, 0.21, 2.0, 18], "600 K": [0.015, 0.15, 1.5, 14], "900 K": [0.011, 0.11, 1.1, 11]}, "second": {"300 K": [0.017, 0.17, 1.6, 14], "600 K": [0.012, 0.12, 1.2, 11], "900 K": [0.0096, 0.096, 0.96, 9.2]}, "third": {"300 K": [0.013, 0.13, 1.2, 10], "600 K": [0.0084, 0.084, 0.84, 7.7], "900 K": [0.0067, 0.067, 0.66, 6.4]}}, "undoped_seebeck_coefficient_microvolt_per_K": {"900 K": -596}, "undoped_seebeck_coefficient_with_scattering_by_density_of_states_microvolt_per_K": {"900 K": -785}, "undoped_seebeck_coefficient_by_axis_microvolt_per_K": {"best conducting": {"900 K": -588}, "second": {"900 K": -539}, "third": {"900 K": -662}}, "undoped_conductivity_over_relaxation_time_1e18_per_ohm_m_s": {"900 K": 0.0016}, "undoped_conductivity_over_relaxation_time_by_axis_1e18_per_ohm_m_s": {"best conducting": {"900 K": 0.0016}, "second": {"900 K": 0.0016}, "third": {"900 K": 0.0016}}, "undoped_carriers_of_each_sign_per_cm3": {"900 K": 2.1e+16}, "fermi_level_below_the_valence_band_top_eV": {"300 K": [-0.12, -0.06, 0.0, 0.07], "600 K": [-0.34, -0.22, -0.1, 0.02], "900 K": [-0.59, -0.41, -0.23, -0.04]}, "conductivity_mass_in_electron_masses": {"300 K": [1.7, 1.7, 1.7, 2.0], "600 K": [2.4, 2.4, 2.4, 2.6], "900 K": [3.0, 3.0, 3.1, 3.2]}, "seebeck_mass_in_electron_masses": {"300 K": [5.6, 5.7, 6.1, 7.0], "600 K": [6.3, 6.3, 6.3, 6.3], "900 K": [5.9, 5.9, 5.9, 5.9]}, "highest_power_factor_over_relaxation_time_1e10_W_per_m_K2_s": {"300 K": 38, "600 K": 59, "900 K": 66}, "doping_at_that_power_factor_per_cm3": {"300 K": 1e+21, "600 K": 1e+21, "900 K": 1e+21}, "seebeck_coefficient_at_that_power_factor_microvolt_per_K": {"300 K": 164, "600 K": 232, "900 K": 273}, "gap_of_these_bands_eV": 1.45}, "structure": {"cell": {"a": 5.72, "b": 5.721, "c": 5.724, "beta": 90.69}, "sites": [["Ru", "2a", -0.0001, 0, 0.2594], ["Ru", "2a", 0.4925, 0.5082, 0.2515], ["Se", "2a", 0.1172, 0.8889, 0.8667], ["S", "2a", 0.1155, 0.6205, 0.3681], ["S", "2a", 0.3869, 0.1188, 0.3642], ["S", "2a", 0.3878, 0.3928, 0.8591]], "relaxed_in": "r²SCAN", "starting_structure": "a calculated one from the Materials Project"}, "ground_state": {"method": "r²SCAN", "program": "dft", "energy_above_hull_meV_per_atom": 25, "magnetic_order": "none"}, "notes_on_the_results": {"notes": ["The bands are r²SCAN's, corrected by a fit to HSE06's own levels at 52 k-points. Near the edges the fit misses a point that is left out of it by about 17 meV, on average.", "The bands have a gap of 1.45 eV, against a gap of 0.70 eV in r²SCAN with spin–orbit coupling.", "Within 0.3 eV of their top, the valence bands have maxima at a point near k = (0.42, 0, −0.46) (2 valleys, in one spin–orbit branch), at the zone-boundary point k = (0.5, 0, 0) (one valley, 0.03 eV lower), at a point near k = (0.1, 0, 0.49) (one valley, in one spin–orbit branch, 0.05 eV lower), at a point near k = (0, 0.44, 0) (2 valleys, in one spin–orbit branch, 0.05 eV lower) and further off at other points. Here k is in the reciprocal axes of the conventional cell. Near the valence band's top the fit misses one of HSE06's own levels by 34 meV, so a valley there may be only the fit's, and the holes' masses and coefficients may be well off. Valleys with a barrier of under 15 meV between them count as one. Where the coupling parts the spins, a valley that is named for a point may lie beside it.", "At 900 K and light doping, the undoped crystal's own electrons and holes shrink the second set's values, which then hang on the gap.", "The undoped values hang on the gap, and the coefficient above all on the assumption that electrons and holes have the same relaxation time. At 900 K they hold only for a perfect crystal, since a real one's defects can outnumber so few carriers. At 900 K the coefficient can be tens of μV/K off, since the sums count no state over 18 kT from the Fermi level. At 300 and 600 K the gap is too wide for the sums to give them.", "The highest power factor is sought among the dopings of 10¹⁷ to 10²¹ per cm³ that give the coefficient the carriers' own sign, and leave the Fermi level within 0.5 eV of the gap. At 300, 600 and 900 K it is still rising at one of those limits.", "The remaining notes are on the crystal's structure and ground state.", "At its size, the gap in r²SCAN is typically 20 to 40% too narrow, by our tests, and can be under half the real one."]}, "run_times": {"this_property": ["r²SCAN+SOC single point with band energies, 9 runs (12 atoms, 96 k-points): from 15 s (bands at 13 k-points) to 88 s (bands at 100 k-points) on 16 vCPUs, summing to 6.3 min.", "Gaussian-process model of a hybrid's correction to the bands, 4 runs: 3 to 6 s each on 4 vCPUs (AMD EPYC), summing to 19 s.", "HSE06+SOC single point with band energies, 3 runs (12 atoms, 3×3×3 k-mesh, light settings): from 88 s (bands at 12 k-points) to 1.9 min (bands at 18 k-points) on 16 vCPUs (AMD EPYC), summing to 5.2 min.", "BoltzTraP2, band interpolation and Boltzmann transport (12 atoms, 24 bands, 584 irreducible k-points): 10 s on 4 vCPUs (AMD EPYC).", "BoltzTraP2, band interpolation and search for valleys (12 atoms, 24 bands, 584 irreducible k-points): 5 s on 4 vCPUs (AMD EPYC).", "Together these used 3.1 vCPU-hours."]}}